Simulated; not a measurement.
{"title": "Selective deposition: a molecule's loss from a full layer of BuPO₃H₂ [butylphosphonic acid] on bare cubic TaN(100), distorted, by heat", "notation": "A star marks what is bound to the surface. Where an atom or a bond is called the face's, it may be the layer's.", "scope": "Only a few sorts of loss were searched, and “the by-product” is whatever leaves the layer. The molecule's going back as it came isn't among them. What a scission leaves on the metal wasn't followed further. No other isomer of what leaves was searched.", "series": [{"series": "Selective deposition: a molecule's loss from a layer of BuPO₃H₂ [butylphosphonic acid] on each surface, by heat", "what_changes": "the surface"}, {"series": "Selective deposition: a molecule's loss from a layer of each inhibitor on bare cubic TaN(100), distorted, by heat", "what_changes": "the inhibitor"}], "method": {"slab": "The slab was cut from the bulk crystal, with 3 atomic layers. The lowest is held at the bulk's places. The best arrangements from annealing with the learned potential PET-MAD-S were at most 0.01 eV lower in DFT. It carries a layer of PC₄H₁₀O₃ from BuPO₃H₂, held by O–Ta bonds (BuPO₃H₂ → PC₄H₁₀O₃* + ½ H₂), with 8 in the cell, or 5.2 per nm². Learned potentials proposed that packing, and it's full by our own criterion. For each sort of loss up to three molecules were tried, from the half that the potential finds better held (or the nearest pairs, for a disulfide), and the easiest is given. A weaker one may go sooner, and the last ones later. For this record DFT relaxed all but the 32 held atoms of the slab's 240 (Ta₄₈P₈C₃₂H₈₀N₄₈O₂₄), in a periodic cell of 12.41 by 12.41 Å at 90° (1.54 nm²) that is 30 Å high.", "dft": "Plane-wave PAW DFT, with a cutoff of 540 eV (around which the plane waves fade out), a 3×3 mesh of k-points centred on Γ, Gaussian smearing of 0.2 eV and a dipole correction. Structures were converged on r²SCAN+rVV10's own forces, to 0.03 eV/Å unless a doubt says otherwise, by our optimiser, in which a learned potential only chooses the next point. Each energy is then a single point with a search for lower electronic states, magnetic ones included. The values in optB88-vdW, rev-vdW-DF2 and RPBE are such single points on r²SCAN+rVV10's structures, and not those methods' own minima or saddles. RPBE has no dispersion term, so can put a state that dispersion binds, as it does a large adsorbed molecule, far too high.", "search_for_reactions": "The sorts of reaction were chosen by rule, from the molecule's groups and the face's sites. Each was searched with the potential PET-MAD (PET-MAD-S 1.6, learned from r²SCAN without spin), with D3(BJ) added, from many conformers at a few sites of each kind, by climbing from half-made bonds and by driving them. It would flatten this face, so its forces on the face's atoms were shifted to vanish at DFT's structure. DFT followed the likeliest paths of the likeliest sorts, going by their tops and by how firmly their products are held. A product is its own path's, where one was joined, and a lower one may lie at another site. A saddle has a negative curvature in DFT, and was followed down on both sides. No barrier was searched for between the layer and a path's own start. A lower path, or another reaction altogether, may exist.", "warnings": "The optimiser's points go through the program's interface for dynamics, which can warn of a trajectory's energy whenever the search jumps to an unrelated structure. A real change of electronic state at a given structure shows against its single point, and is then listed as a doubt.", "states": "All of these are r²SCAN+rVV10's, unless a key names another method. An atom's number is its place in the cell, and a bonded neighbour is any atom within about 1.3 times the sum of the covalent radii, which at a saddle can be a mere contact. Energies count from the surface before the step, with any arriving gas far away. An imaginary wavenumber is from DFT's curvature along a direction that the optimiser's model gave, so its size is a lower limit. Atoms' moments are Hirshfeld's. The dipole is the whole cell's, and is positive where its positive end is on top. Lists of vibrations hold the other atoms still, and so can give a smaller imaginary one. Positions are those of the molecule and the atoms that hold it, with the vacuum along +z."}, "known_errors": ["This method's transition states missed our check against measurements: r²SCAN+rVV10 put 18 of 19, mostly of small molecules on silicon and metals, lower against the gas than experiments do, and was off by 0.38 eV on average (76% of their mean size, or 3.7 decades in a rate at 250 °C), and rev-vdW-DF2 by 0.30 eV (59%). A second check judged r²SCAN+rVV10's mean errors by pass marks that we fixed beforehand. Its measurements are mostly of small molecules, and its desorptions mostly of weakly bound ones, near 200 K. The 55 free-energy barriers to desorption from metals were 22% off, mostly too high, which passes, but is no better than guessing one value for all (rev-vdW-DF2 was 30% off, mostly too low, and misses). Without Au and Ag r²SCAN+rVV10's error is 32%, which would miss. The 31 on bare oxides and graphite were 18% off, which passes (rev-vdW-DF2 was 29% off, and misses). The 20 prefactors of desorption were 1.5 decades off, mostly too high, which only just passes, but is no better than guessing one value for all. The 16 free-energy barriers to a first reaction on metals were 26% off, mostly too low, which misses (rev-vdW-DF2 was 26% off, mostly too low, and misses). The 14 free-energy barriers to a layer's decomposition on metals were 51% off, mostly too high, which misses, and is no better than guessing one value for all (rev-vdW-DF2 was 50% off, and misses). The worst was four times too high, in a perfect layer that left its fragments no free site, and 3 more layers gave no value. The 10 chances that a precursor reacts at a collision were 4.2 decades off, too high in 8, which misses, and is no better than guessing one value for all (rev-vdW-DF2 was 4.0 decades off, too high in 8, and misses). About half of those references are our estimates from the dose that saturates a face, whereas the calculation is for its best site. The 12 chances that H₂ or CH₄ reacts at a collision with a metal were 1.6 decades off, too high in 12, which passes (rev-vdW-DF2 was 1.0 decades off, too high in 10, and passes). The 43 full layers' densities were 27% off, which misses. On metals the outcome was right for 42 of 43 molecules that react on heating, and 18 of 27 that leave whole, which misses. Another 5 of its slowest cases hadn't ended. No rate was checked for a precursor of Mo, Ru or Hf, on a native oxide, or for any precursor on a layer.", "Outside the rates, energies are electronic ones, extrapolated to no smearing, with no zero-point, thermal or entropy terms and no spin–orbit coupling. They hold for this slab and coverage, and the slab's size wasn't varied for this case.", "The layer is one small, perfect patch, and its neighbours' rearranging adds noise to every energy. A molecule beside a gap, a step or an earlier loss may go much sooner. One that has made further bonds to the face or to its neighbours, which this layer leaves out, may go much later.", "These are calculated steps on ideal slabs, and no forecast of whether or where a film grows, even where the methods agree. A rule that we built on such steps called 22 of 50 published cases of selective deposition rightly (44%), where always saying “no selectivity” gets 25.", "The TaN(100) slab isn't in its lowest form. The values here count from the slab as it was prepared, unless they say otherwise. We didn't test whether a state has taken a lower form.", "Our TaN(100) has only three planes, which may be too few. "], "doubts": ["Real cubic TaN has vacancies. This perfect, thin slab distorts, which lifts one top N in four and lowers the energy by about 0.17 eV for each top Ta. That pattern is this cell's, not a measured one, and an adsorbate can change it.", "An acid's layer on a metal may also decompose by C–H scission, which wasn't searched, and so may go far sooner than this.", "Some of these results are doubtful; see the notes after them."], "reactions": [{"sort": "P–O scission", "equation": "C₄H₁₀O₃P* → C₄H₁₀O₂P* + O*", "outcome": "DFT joined no sound path from the reactants to the product. A further search near the proposed top found a saddle.", "doubts": ["Some of these results are doubtful; see the notes after them."], "reference": "Its energies count from another form of the surface, 0.03 eV below the prepared one in r²SCAN+rVV10.", "values": [{"quantity": "energy of the highest saddle, from the surface before it", "eV": {"r²SCAN+rVV10": 1.96, "optB88-vdW": 1.74, "rev-vdW-DF2": 1.81, "RPBE": 1.73}, "agreement": "The slab's 3 methods with dispersion agree on the sign, and span 0.22 eV, or 11% of r²SCAN+rVV10's value. RPBE, without dispersion, has the same sign as r²SCAN+rVV10."}, {"quantity": "reaction energy with all the products on the surface, from the surface before it", "eV": {"r²SCAN+rVV10": 1.21, "optB88-vdW": 1.0, "rev-vdW-DF2": 1.05, "RPBE": 1.6}, "agreement": "The slab's 3 methods with dispersion agree on the sign, and span 0.21 eV, or 17% of r²SCAN+rVV10's value. RPBE, without dispersion, has the same sign as r²SCAN+rVV10."}], "states": [{"state": "the saddle", "lengths_Å": {"P119–O120": 1.91, "P119–Ta75": 3.43}, "imaginary_wavenumber_per_cm": 368, "bonded_neighbours_Å": {"Ta75": "O121 2.08, N90 2.15, N91 2.17, N87 2.25, N86 2.25, N59 2.29", "P119": "O121 1.61, O122 1.62, O120 1.91, C118 1.91", "O120": "Ta79 1.85, P119 1.91"}, "bader_charges_e": {"Ta75": 2.13, "P119": 2.46, "O120": -1.15}, "moments_muB": {"cell": 0.21, "Ta75": -0.01, "P119": 0.4, "O120": 0.14}, "work_function_eV": 2.64, "dipole_e_Å": 0.64}, {"state": "the surface after the step", "is": "a minimum", "energy_eV": 1.21, "lengths_Å": {"P209–O210": 2.51, "P209–Ta71": 3.0}, "bonded_neighbours_Å": {"Ta71": "O211 2.11, N83 2.16, N87 2.20, N55 2.20, N82 2.26, N86 2.29", "P209": "O211 1.58, O212 1.60, C208 1.82, Ta70 2.55", "O210": "Ta70 1.80"}, "bader_charges_e": {"Ta71": 2.09, "P209": 2.26, "O210": -1.11}, "moments_muB": {"cell": 1.11, "Ta71": 0.0, "P209": 0.0, "O210": 0.0}, "work_function_eV": 2.86, "dipole_e_Å": 0.46, "other_bonds_since_the_reactants": "Ta70–P209 formed, and N54–Ta70 parted"}], "vibrations_at_its_top": {"method": "r²SCAN+rVV10, harmonic, with imaginary wavenumbers written as negative", "moving_atoms": "CH3OP", "zero_point_energy_less_the_reactants_eV": -0.09, "wavenumbers_per_cm": [3401, 3096, 3033, 1426, 1169, 1113, 1097, 809, 763, 686, 645, 590, 555, 429, 341, 273, 252, -339]}, "positions_Å": {"the saddle": "N59 10.85 11.03 8.10; Ta75 11.01 10.77 10.38; Ta79 13.92 10.78 10.50; N86 9.31 9.29 10.34; N87 9.39 12.33 10.37; N90 12.47 9.21 10.59; N91 12.40 12.43 10.35; C118 11.56 10.52 15.19; P119 12.40 10.83 13.50; O120 13.91 10.96 12.34; O121 11.19 10.86 12.45; O122 12.67 12.38 13.89", "the surface after the step": "N59 10.79 11.03 8.06; Ta75 10.94 10.82 10.26; Ta79 13.90 10.83 10.29; N86 9.30 9.25 10.40; N87 9.39 12.38 10.33; N90 12.46 9.25 10.49; N91 12.38 12.47 10.38; C118 12.25 9.93 14.55; P119 12.45 11.07 13.19; O120 13.74 10.86 12.39; O121 11.16 10.93 12.36; O122 12.56 12.48 13.87"}, "notes_on_the_results": {"doubts": ["The single point of the saddle, whose energy is the one used, lies 0.13 eV below the run that made its structure, so the two are probably in different electronic states."]}}], "other_sorts_that_were_searched": [{"sort": "P–C scission", "equation": "C₄H₁₀O₃P* → C₄H₉* + HO₃P*", "outcome": "The potential ranked it behind those above, so DFT didn't follow it."}], "rates": {"about": "Rates are by transition-state theory, from each named method's energies on r²SCAN+rVV10's structures, with a value for each temperature. The spread is the range of the methods' logarithms. rev-vdW-DF2 and optB88-vdW are close kin, so their agreement shows little. Gases are ideal, with their translation, rigid rotation, symmetry number and spin. Calculated vibrations are r²SCAN+rVV10's harmonic ones, of the whole molecule and of the surface's light atoms that it engages. A small imaginary one counts as real, and any under 50 cm⁻¹ is raised to that. Estimated vibrations come from a rule of ours, which turns a gas's rigid motions into soft vibrations and is fitted to calculated ones, so their prefactors are only typical ones. On 919 calculated states, most of them outside that fit, it misses the free energy's thermal part by 12% on average (about 13-fold in a rate at 280 °C), and by far more with bulky ligands, so it's shifted to match a like calculated state where there is one. “At once” marks a constant over kT/h, about 10¹³ s⁻¹, where this theory fails and no spread is given. A reaction's rate is how fast an unreacted site is converted for good, if that were its only reaction. A product can fall back until its by-product leaves, or until a further step uses it up, which is assumed to take a second. Only the time that a site spends unreacted is counted, so a rate can exceed that step's. Tunnelling, other conformers and a weakly bound molecule's free gliding are left out, so the spread isn't the whole error. These are single steps on an ideal face, and not rates of growth.", "celsius": [150, 250, 350, 450], "reactions": [{"equation": "C₄H₁₀O₃P* → C₄H₁₀O₂P* + O*", "note": "By r²SCAN+rVV10 at 150 °C its product mostly falls back, so its rate rests on the assumed further step, and would be higher if that is quicker, as when its parts move apart on the metal or one of them desorbs.", "vibrations": "calculated and estimated", "over_its_transition_state": {"log10_prefactor_per_second_at_250_C": 13.7, "arrhenius_activation_energy_eV_at_250_C": {"r²SCAN+rVV10": 1.92, "rev-vdW-DF2": 1.78, "optB88-vdW": 1.7}, "log10_rate_constant_per_second": {"r²SCAN+rVV10": [-9.2, -4.8, -1.8, 0.3], "rev-vdW-DF2": [-7.5, -3.4, -0.7, 1.3], "optB88-vdW": [-6.6, -2.7, -0.1, 1.8], "spread": [2.6, 2.1, 1.7, 1.5]}}, "log10_reverse_rate_constant_per_second": {"r²SCAN+rVV10": [2.7, 4.8, 6.2, 7.2], "rev-vdW-DF2": [2.6, 4.6, 6.1, 7.1], "optB88-vdW": [2.8, 4.8, 6.2, 7.2], "spread": [0.2, 0.2, 0.1, 0.1]}, "log10_rate_of_first_reaching_its_product_per_site_per_second": {"r²SCAN+rVV10": [-9.2, -4.8, -1.8, 0.3], "rev-vdW-DF2": [-7.5, -3.4, -0.7, 1.3], "optB88-vdW": [-6.6, -2.7, -0.1, 1.8], "spread": [2.6, 2.1, 1.7, 1.5]}, "log10_rate_per_site_per_second": {"r²SCAN+rVV10": [-11.9, -9.6, -8.0, -6.9], "rev-vdW-DF2": [-10.0, -8.1, -6.7, -5.8], "optB88-vdW": [-9.4, -7.6, -6.3, -5.4], "spread": [2.5, 2.0, 1.7, 1.5]}}]}, "notes_on_the_results": {"doubts": ["In C₄H₁₀O₃P* → C₄H₁₀O₂P* + O* nothing was followed to the gas. Its products were reached by no joined path, and may still lie far above their lowest places. So the molecule may decompose nearly as fast as it crosses that top."]}, "run_times": ["r²SCAN+rVV10 relaxation, with the learned potential PET-MAD choosing the steps, 3 runs (240 atoms): 1,053 to 4,788 s each on 32 vCPUs (AMD EPYC, Intel Xeon).", "r²SCAN+rVV10 single point, with a search for lower electronic states, 4 runs (240 atoms): 2,258 to 6,013 s each on 32 vCPUs (AMD EPYC, Intel Xeon).", "search for the step's paths with the learned potential PET-MAD and D3(BJ), 2 runs (240 atoms): 3,873 to 7,625 s each on 32 vCPUs (AMD EPYC, Intel Xeon).", "r²SCAN+rVV10 search for saddles and their ends in the DFT code, with the learned potential PET-MAD choosing the steps (240 atoms): 54,212 s on 32 vCPUs (Intel Xeon).", "search for the lowest product with the learned potential PET-MAD and D3(BJ) (240 atoms): 1,105 s on 32 vCPUs (AMD EPYC).", "r²SCAN+rVV10 search near a path's top in the DFT code, with the learned potential PET-MAD choosing the steps (240 atoms): 8,773 s on 32 vCPUs (Intel Xeon).", "rev-vdW-DF2 single point, with a search for lower electronic states (240 atoms): 1,068 s on 60 vCPUs (AMD EPYC).", "optB88-vdW single point, with a search for lower electronic states (240 atoms): 1,159 s on 60 vCPUs (AMD EPYC).", "RPBE single point, with a search for lower electronic states (240 atoms): 1,532 s on 60 vCPUs (AMD EPYC).", "rev-vdW-DF2 single point, with a search for lower electronic states, 2 runs (240 atoms): 839 to 896 s each on 32 vCPUs (AMD EPYC, Intel Xeon).", "optB88-vdW single point, with a search for lower electronic states, 2 runs (240 atoms): 688 to 796 s each on 32 vCPUs (AMD EPYC).", "RPBE single point, with a search for lower electronic states, 2 runs (240 atoms): 846 to 1,058 s each on 32 vCPUs (AMD EPYC).", "r²SCAN+rVV10 force constants by finite differences in the DFT code, 2 runs (240 atoms): 3,275 to 4,795 s each on 32 vCPUs (AMD EPYC, Intel Xeon)."]}